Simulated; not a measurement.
{"formula": "NiPd", "space_group": "Cmcm", "property": "plasma frequency and Fermi velocity", "method": {"name": "r²SCAN", "program": "The DFT code and BoltzTraP2 26.3.1", "known_error": "In our tests on 28 metals, its plasma frequencies missed the measured ones by 13% in the median and were mostly too high, most of all in the magnets Fe and FeSn, at 1.7 and 2.6 times the measured."}, "notes": ["BoltzTraP2 interpolated the bands from 1687 irreducible k-points. The sums over the Fermi surface are at 300 K, without spin–orbit coupling. The plasma frequency is Drude's, unscreened. All electrons are taken to have one mean free path λ, which isn't calculated. Correlations that make electrons heavier are left out.", "These are the figures of the magnetic order that is given, and can change much with that order.", "The remaining notes are on the crystal's structure and ground state.", "r²SCAN can give a metal moments that are too large, or that the real one lacks, and can choose the wrong order."], "caution": "The crystal's structure or ground state is in some doubt; see the notes after the results.", "structure": {"cell": {"a": 2.653, "b": 9.698, "c": 4.025}, "sites": [["Ni", "4c", 0, 0.0641, 0.25], ["Pd", "4c", 0, 0.3292, 0.25]], "relaxed_in": "r²SCAN", "starting_structure": "a calculated one from the Alexandria database"}, "values": {"plasma_frequency_eV": 5.41, "rms_fermi_velocity_1e5_m_per_s": 3.39, "resistivity_times_mean_free_path_1e-16_ohm_m2": 7.98, "lowest_plasma_frequency_eV": 4.89, "highest_plasma_frequency_eV": 6.1, "resistivity_times_mean_free_path_along_best_axis_1e-16_ohm_m2": 5.45, "resistivity_times_mean_free_path_along_worst_axis_1e-16_ohm_m2": 11.2, "spin_polarisation_of_current_percent": 46}, "ground_state": {"method": "r²SCAN", "program": "dft", "energy_above_hull_meV_per_atom": 87, "magnetic_order": "ferromagnetic"}, "notes_on_the_results": {"notes": ["The plasma frequency is 6.10 eV along a, 5.18 along c and 4.89 along b, with a root mean square of 5.41.", "The resistivity times λ is 5.45 × 10⁻¹⁶ Ω m² along a, 9.70 along c and 11.2 along b, with a harmonic mean of 7.98.", "The mean plasma frequency is 4.63 eV for the majority spin and 2.80 eV for the minority spin, which add in squares. In these sums the two spins have 0.13 and 1.13 states per eV and atom, with root-mean-square velocities of 8.95 and 1.86 × 10⁵ m/s. With one relaxation time, the current's spin polarisation is 46%, in favour of the majority spin.", "The remaining notes are on the crystal's structure and ground state.", "Another structure of this formula, one from the Materials Project in space group R-3m, lies 38 meV per atom below the crystal."]}, "run_times": {"this_property": ["r²SCAN single point with band energies, 7 runs (4 atoms, 4,480 k-points, spin-polarised): from 16 s (bands at 630 k-points) to 25 s (bands at 563 k-points) on 16 vCPUs (AMD EPYC), summing to 2.4 min.", "BoltzTraP2, band interpolation and Boltzmann transport, 3 runs (4 atoms): from 28 s (14 bands, 261 irreducible k-points) to 39 s (15 bands, 1,687 irreducible k-points) on 4 vCPUs (Intel Xeon), summing to 96 s.", "Together these used 44 vCPU-minutes."]}}